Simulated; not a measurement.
{"formula": "C3H10Cd2N2Se2", "space_group": "Cmc2_1", "property": "spin–orbit splittings at the band edges", "method": {"name": "r²SCAN with spin–orbit coupling", "program": "dft", "known_error": "In our tests on 11 semiconductors with no atom heavier than tellurium, r²SCAN's split-off energies were typically 5% under the measured ones (in Carrier and Wei, arXiv:cond-mat/0403409), while its gaps are usually too narrow, and its spin splittings have had only one test against measurement (Sakano et al., arXiv:1205.3005)."}, "notes": ["The bands, and so the gap, were made self-consistent with spin–orbit coupling, with no atom moved.", "Coordinates of k are in the reciprocal axes of the conventional cell.", "The remaining notes are on the crystal's structure and ground state.", "The gap in r²SCAN+rVV10 is typically 20 to 30% too narrow, by our tests."], "values": {"r²SCAN_gap_without_the_coupling_eV": 2.82, "r²SCAN_gap_with_the_coupling_eV": 2.72, "valence_top_at": "near k = (0.99, 0.03, 0)", "conduction_bottom_at": "zone-boundary point k = (1, 0, 0)", "valence_spin_splitting_meV": 19, "valence_spin_splitting_coefficient_α_eV_Å": 0.3, "conduction_spin_splitting_meV": 0, "conduction_spin_splitting_coefficient_α_eV_Å": "under 0.05"}, "structure": {"cell": {"a": 20.59, "b": 6.852, "c": 6.744}, "sites": [["N", "8b", 0.1224, 0.1885, 0], ["H", "4a", 0, 0.0124, 0], ["H", "4a", 0, 0.2047, 0.1745], ["H", "8b", 0.0605, 0.2254, 0.7596], ["H", "8b", 0.0599, 0.4166, 0.9327], ["H", "8b", 0.1258, 0.2182, 0.1482], ["H", "8b", 0.1276, 0.0409, 0.9844], ["Cd", "8b", 0.21, 0.3489, 0.8524], ["C", "4a", 0, 0.1719, 0.0152], ["C", "8b", 0.0605, 0.2573, 0.9187], ["Se", "8b", 0.1798, 0.2956, 0.4757]], "relaxed_in": "r²SCAN+rVV10", "starting_structure": "a measured one from the Crystallography Open Database"}, "ground_state": {"method": "r²SCAN+rVV10", "program": "dft", "energy_above_hull_meV_per_atom": 54, "magnetic_order": "none"}, "notes_on_the_results": {"notes": ["Without the coupling, the valence edge at the zone-boundary point k = (1, 0, 0) has three levels within 408 meV. With it, the second pair of levels there lies 155 meV lower than the first, and the third 539 meV lower. The closest fit to one threefold level has a split-off energy of 274 meV. That doesn't count as a value, since levels so far apart may be unrelated, and fit by chance.", "Without the coupling, the conduction edge isn't a threefold level that lies clear of the other bands, so it gets no split-off energy.", "Spins at the valence edge: the band's two branches lie 19 meV apart. The edge lies 0.032 Å⁻¹ from the zone-boundary point k = (1, 0, 0), where time reversal makes them meet, and 5.1 meV higher than the band there. Near that point they part by 2αk, with a linear coefficient α of 0.30 eV Å along [0 1 0] and next to nothing across it. The spins keep mostly to one axis, along [1 0 0]. Their component along it makes up 100% of their squared length, with each direction of k weighted by its splitting squared. Rashba's pattern makes up 50% of the spins' squared length, with the same weights.", "Spins at the conduction edge: the band's two branches lie within 1 meV of each other. Near the zone-boundary point k = (1, 0, 0) they have no splitting that is linear in k, or one with a coefficient under 0.05 eV Å. The fit gives about 0.013, which is too small to be resolved here."]}, "run_times": {"this_property": ["r²SCAN single point (38 atoms, 24 k-points): 24 s on 4 vCPUs (AMD EPYC).", "r²SCAN single point (38 atoms, 100 k-points): 25 s on 16 vCPUs (AMD EPYC).", "r²SCAN single point with band energies, 2 runs (38 atoms, 24 k-points): 14 s (bands at 9 k-points) and 23 s (bands at 47 k-points) on 16 vCPUs (AMD EPYC).", "r²SCAN+SOC single point with band energies (38 atoms, 24 k-points, with a search for the band edges over many further k-points): 2.1 min on 16 vCPUs (AMD EPYC).", "Together these used 52 vCPU-minutes."]}}